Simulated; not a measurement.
{"formula": "Cs2SrCaSb2", "space_group": "P-4m2", "property": "spin–orbit splittings at the band edges", "method": {"name": "r²SCAN with spin–orbit coupling", "program": "dft", "known_error": "In our tests on 11 semiconductors with no atom heavier than tellurium, r²SCAN's split-off energies were typically 5% under the measured ones (in Carrier and Wei, arXiv:cond-mat/0403409), while its gaps are usually too narrow, and its spin splittings have had only one test against measurement (Sakano et al., arXiv:1205.3005)."}, "notes": ["The bands, and so the gap, were made self-consistent with spin–orbit coupling, with no atom moved.", "The remaining notes are on the crystal's structure and ground state.", "The gap in r²SCAN+rVV10 is typically 20 to 30% too narrow, by our tests."], "structure": {"cell": {"a": 5.542, "c": 8.771}, "sites": [["Cs", "2g", 0, 0.5, 0.3679], ["Sr", "1a", 0, 0, 0], ["Ca", "1b", 0.5, 0.5, 0], ["Sb", "2g", 0, 0.5, 0.8078]], "relaxed_in": "r²SCAN+rVV10", "starting_structure": "a calculated one from the Open Quantum Materials Database"}, "values": {"r²SCAN_gap_without_the_coupling_eV": 2.01, "r²SCAN_gap_with_the_coupling_eV": 1.93, "valence_top_at": "M", "conduction_bottom_at": "Γ", "valence_spin_splitting_meV": 0, "valence_spin_splitting_coefficient_α_eV_Å": "under 0.05", "conduction_spin_splitting_meV": 0, "conduction_spin_splitting_coefficient_α_eV_Å": "under 0.05"}, "ground_state": {"method": "r²SCAN+rVV10", "program": "dft", "energy_above_hull_meV_per_atom": 10, "magnetic_order": "none"}, "notes_on_the_results": {"notes": ["Without the coupling, neither edge is a threefold level that lies clear of the other bands, so no split-off energy is given.", "Spins at the valence edge: the band's two branches lie within 1 meV of each other. Near M they have no splitting that is linear in k, or one with a coefficient under 0.05 eV Å. The fit gives about 0.047, which is too small to be resolved here.", "Spins at the conduction edge: the band's two branches lie within 1 meV of each other. Near Γ they have no splitting that is linear in k, or one with a coefficient under 0.05 eV Å."]}, "run_times": {"this_property": ["r²SCAN single point, 2 runs (6 atoms): 9 s (36 k-points) and 15 s (150 k-points) on 4 vCPUs (Intel Xeon).", "r²SCAN single point with band energies, 2 runs (6 atoms, 36 k-points): 12 s (bands at 9 k-points) and 25 s (bands at 44 k-points) on 4 vCPUs (Intel Xeon).", "r²SCAN+SOC single point with band energies (6 atoms, 36 k-points, with a search for the band edges over many further k-points): 18 s on 16 vCPUs (AMD EPYC).", "Together these used 8.9 vCPU-minutes."]}}